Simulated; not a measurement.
{"property": "migration barrier of a dopant or an impurity", "host": "Al2O3", "host_structure": "θ-phase", "guest": "H", "defect": "interstitial H", "charge": -1, "unpaired_electrons": 0, "choice_of_charge": "A rough first look in r²SCAN tried the charges +1 and −1. This one was taken as the lowest of those over part of the gap. It needn't be the stable one at a given Fermi level.", "definition": "The highest point of the lowest path that was found on which the guest can travel without end in at least one direction, counted from the defect's lowest form (a form is a relaxed local minimum), at a fixed charge and spin. As for diffusion in equilibrium, the path needn't pass through that form, though a guest that starts there has to get out of it first. The guest may take a host atom's site while that atom stays beside it (within 3.3 Å for the lowest form, unless the path has a lower one, and about 4.7 Å on the way, or 0.3 Å more in the larger cell). It leaves out the energy to form the defect, and any trapping at others.", "method": "Plane-wave PAW DFT in our DFT code, on the host's r²SCAN lattice, with the supercell fixed and all atoms free. Forms were relaxed from many starts and joined by climbing-image elastic bands, in r²SCAN at 420 eV, in 100 sites with one mean-value k-point. The search then went on from its low forms and hops in 240 sites with the Γ point. In all it took 86 relaxations and 49 bands in r²SCAN. r²SCAN's barrier is from single points on the deciding structures, at 520 eV with one mean-value k-point. HSE06's adds to each of those the change from r²SCAN to HSE06 in the 100-site cell, where both relaxed the forms and the bands. HSE06 had no search of its own. The barrier has no spin polarisation. Single points at 420 eV, with the searches' k-points, then tested the lowest form and the highest saddle against r²SCAN's triplet and, if that lay under 2.5 eV above, against a start with opposite spins. Warnings about magnetism can come from those. A charged cell has a uniform background, and no correction, which would nearly cancel in a barrier. There is no zero-point, thermal, spin–orbit or added dispersion term.", "known_errors": "Against measured barriers of interstitials, r²SCAN missed 13 in covalent semiconductors, mostly silicon, by 0.11 eV on average (at worst 0.75 too low); 5 of H, Li and He in TiO₂, SnO₂ and In₂O₃ by 0.42 eV on average (at worst 1.15 too low); and 10 loosely measured ones, most in nitrides, by 0.43 eV on average (at worst 1.15 too low). HSE06 did about as well. None was of a halogen or in HfO₂, ZrO₂ or Al₂O₃, and a measured barrier can include trapping or be along a harder direction. The search can miss a lower form or path. A second one, with other random starts and twice the effort, moved 3 of 97 barriers by over 0.1 eV. VASP, on the same structures, came within 0.02 eV of 18 r²SCAN barriers of closed-shell defects in hosts with a gap, on average, and 0.11 at worst.", "migration_barrier_eV": {"r2SCAN": 1.33, "HSE06": 1.29}, "r2SCAN_barrier_is_for_travel": "along [0 1 0]", "directions": {"about": "These are r²SCAN's as relaxed, and those by extent count from form A. Directions and planes are in the conventional cell, and stand for their equivalents, which together may span more dimensions than one path does. All but the lowest had a lighter search, and so are upper bounds.", "r2SCAN_barriers_by_extent_of_travel_eV": {"along [0 1 0]": 1.33, "within the (0 0 1) plane": 1.72, "in all three dimensions": 2.19}}, "path": {"about": "Structures and energies here are r²SCAN's as relaxed, before the final single points, and energies count from form A. A letter stands for all of a form's copies by symmetry, and a hop may be taken either way. Up to five of the lowest forms are listed, with those on the path. Other atoms than those named may lie well off their sites.", "forms": {"A": {"r2SCAN_energy_eV": 0.0, "is": "H between the sites. Nearest to the guest are 2 Al at 1.61 Å and 1 O at 2.06 Å."}, "B": {"r2SCAN_energy_eV": 1.11, "is": "H between the sites. Nearest to the guest are 2 Al at 1.55 Å."}, "C": {"r2SCAN_energy_eV": 1.36, "is": "H between the sites. Nearest to the guest are 2 Al at 1.58 Å."}, "D": {"r2SCAN_energy_eV": 1.63, "is": "H 1.0 Å from a site of O, with a displaced O atom 2.0 Å from it. Nearest to the guest are 2 Al at 1.64 to 1.68 Å and 2 O at 2.04 to 2.07 Å."}}, "hops": [{"hop": 1, "between": ["A", "A"], "largest_moves": "H by 2.5 Å", "r2SCAN_energies_along_it_eV": [0.0, 0.36, 1.14, 1.33, 1.21, 0.39, 0.0], "is_the_highest": true}], "a_sequence_of_hops_that_repeats": [1], "at_the_highest_saddle": "Nearest to the guest are 1 Al at 1.66 Å and 2 O at 2.03 to 2.08 Å."}, "r2SCAN_as_relaxed_by_sites_in_the_supercell_eV": {"100": 1.42, "240": 1.33, "100, for the larger cell's form and saddle": 1.42}, "structures": {"about": "The cells are the host's r²SCAN ones. The atoms are those within 4.5 Å of the guest, in Å from it, as r²SCAN relaxed them. The saddle needn't lie beside the lowest form.", "space_group": "C2/m (12)", "conventional_cell_ang": [[11.807, 0.0, 0.0], [0.0, 2.909, 0.0], [-1.365, 0.0, 5.451]], "supercell_ang": [[2.729, 8.728, -10.903], [2.729, -8.728, -10.903], [-13.171, 0.0, 5.451]], "lowest_form": ["H 0.00 0.00 0.00", "Al 0.93 1.29 0.28", "Al 0.93 -1.29 0.28", "O -2.05 0.00 -0.20", "O 2.11 0.00 0.65", "O 0.66 1.51 -1.48", "O 0.66 -1.51 -1.48", "O -0.34 1.50 1.62", "O -0.34 -1.50 1.62", "Al 0.91 0.00 -2.54", "Al -2.16 1.46 0.94", "Al -2.16 -1.46 0.94", "Al -0.48 0.00 2.92", "Al -2.25 0.00 -1.93", "O -2.32 0.00 2.30", "O -0.94 0.00 -3.16", "O -1.83 2.90 -0.22", "O -1.83 -2.90 -0.21", "O 1.90 2.82 0.58", "O 1.90 -2.82 0.58", "O 1.37 0.00 3.25", "O 2.77 0.00 -2.22", "Al 3.85 0.00 0.91", "Al 0.93 2.92 -2.56", "Al 0.93 -2.92 -2.56", "Al -2.21 2.91 -1.93", "Al -2.21 -2.91 -1.93", "Al -0.47 2.90 2.91", "Al -0.47 -2.90 2.91", "O -3.16 1.47 -2.24", "O -3.16 -1.47 -2.24", "O -4.01 1.48 0.63", "O -4.01 -1.48 0.63", "O 1.06 1.45 -3.94", "O 1.06 -1.45 -3.94", "O -2.32 2.93 2.29", "O -2.32 -2.93 2.29", "O -0.80 1.45 4.08", "O -0.80 -1.45 4.08", "Al 3.69 1.46 -1.92", "Al 3.69 -1.46 -1.92", "O -0.93 2.92 -3.19", "O -0.93 -2.92 -3.19", "O 4.16 1.47 -0.23", "O 4.16 -1.47 -0.23", "Al 1.00 4.30 0.30", "Al 1.00 -4.30 0.30", "Al 2.32 1.45 3.51", "Al 2.32 -1.45 3.51"], "highest_saddle": ["H 0.00 0.00 0.00", "Al -1.33 0.52 -0.84", "O 1.68 -0.98 -0.57", "O -1.77 0.63 0.91", "Al 1.67 -0.87 1.17", "O -0.14 0.57 -2.31", "Al 1.67 0.55 -1.62", "O 1.36 2.04 -0.50", "Al -1.47 -0.91 1.90", "O 0.39 -0.87 2.47", "O -1.08 -2.35 0.75", "O -2.37 -0.89 -1.28", "Al 1.70 2.01 1.22", "Al -1.43 -2.33 -0.98", "O 2.64 0.56 1.52", "O 0.38 2.00 2.46", "Al -1.51 2.09 1.94", "O -0.14 -2.35 -2.23", "O -2.33 1.99 -1.28", "Al 1.74 -2.40 -1.66", "O 1.84 -0.91 -3.04", "Al 0.01 -0.88 -3.61", "O -1.10 3.48 0.74", "O -1.57 0.57 3.33", "O 3.53 0.59 -1.33", "O -3.31 -1.02 1.67", "O 2.64 -2.33 1.55", "Al -1.46 3.46 -0.98", "Al 0.25 0.57 3.85", "O 1.83 2.03 -2.99", "O 1.37 -3.82 -0.48", "Al 0.00 2.00 -3.60", "O -0.17 3.49 -2.24", "Al -3.93 0.58 1.26", "Al 1.67 3.48 -1.62", "O -1.55 -2.36 3.25", "O -3.35 2.19 1.71", "Al 1.75 -3.80 1.24", "O -1.84 -0.90 -3.94", "Al -1.39 -3.81 1.86"]}, "warnings_in_any_run_including_those_set_aside": {"cutoff_below_recommended": "The cutoff of 420 eV is below the recommended 500 eV.", "neb_end_point": "The last end point is at least 1.700 eV higher than another geometry on the same side of the energy maximum, so the barrier from this end point is underestimated."}, "run_times": ["a first look at one charge, with several r²SCAN relaxations side by side, in our DFT code (101 atoms): 123 s on 16 vCPUs (AMD EPYC).", "a stretch of the search, which is many r²SCAN relaxations and elastic bands, in our DFT code, 3 runs (101 to 241 atoms): 248 to 2,736 s each on 16 vCPUs (AMD EPYC).", "r²SCAN single point, in our DFT code, 2 runs (101 atoms): 15 to 16 s each on 16 vCPUs (AMD EPYC).", "r²SCAN single point, at the higher cutoff and on the finer mesh, in our DFT code, 2 runs (241 atoms): 33 to 45 s each on 16 vCPUs (AMD EPYC).", "relaxations in r²SCAN and then in HSE06, in our DFT code (101 atoms): 45 s on 16 vCPUs (AMD EPYC).", "elastic bands in r²SCAN and then in HSE06, with their ends' relaxations, in our DFT code (101 atoms): 239 s on 16 vCPUs (AMD EPYC).", "HSE06 single point, in our DFT code (101 atoms): 35 s on 16 vCPUs (AMD EPYC).", "r²SCAN single points that test a closed shell against spin-polarised states, in our DFT code, 3 runs (101 to 241 atoms): 28 to 66 s each on 16 vCPUs (AMD EPYC)."]}